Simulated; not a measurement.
{"formula": "SiP", "space_group": "Cmc2_1", "property": "large polarons", "method": {"name": "r²SCAN+rVV10, by Fröhlich's model and Feynman's solution of it, from the band masses, the Born charges and the vibrations at Γ, with the response to a field in r²SCAN", "program": "dft", "known_error": "In our tests on six simple semiconductors and halides, the electrons' coupling lay within 20% of the value that follows from measurements in five (listed by Devreese, arXiv:cond-mat/0004497) and was half of it in CuCl (whose measured phonon we took from memory), and holes, edges of d or f bands and compounds of Pb, Bi or Po weren't tested."}, "notes": ["Masses are in electron masses, at the polar phonons' energy from each band edge, and α is the Fröhlich coupling. The model leaves out short-range forces, which can trap a carrier whatever its α.", "Here k is in the reciprocal vectors of the cell that is given.", "The remaining notes are on the crystal's structure and ground state.", "The gap in r²SCAN+rVV10 is typically 20 to 30% too narrow, by our tests."], "caution": "Some of these results are doubtful; see the notes after them.", "structure": {"cell": {"a": 3.518, "b": 20.508, "c": 13.829}, "sites": [["Si", "4a", 0, 0.0599, 0], ["Si", "4a", 0, 0.1707, 0.0416], ["Si", "4a", 0, 0.202, 0.6129], ["Si", "4a", 0, 0.205, 0.4438], ["Si", "4a", 0, 0.4326, 0.9288], ["Si", "4a", 0, 0.4356, 0.0981], ["P", "4a", 0, 0.0004, 0.6401], ["P", "4a", 0, 0.1138, 0.3521], ["P", "4a", 0, 0.2311, 0.9018], ["P", "4a", 0, 0.3106, 0.6423], ["P", "4a", 0, 0.3444, 0.1897], ["P", "4a", 0, 0.4589, 0.3993]], "relaxed_in": "r²SCAN+rVV10", "starting_structure": "a measured one from the Crystallography Open Database"}, "values": {"electron_frohlich_coupling": 0.126, "electron_polaron_binding_meV": 6.6, "electron_polaron_mass_m_e": 0.55, "hole_frohlich_coupling": 0.165, "hole_polaron_binding_meV": 8.8, "hole_polaron_mass_m_e": 1.1, "mean_longitudinal_polar_phonon_meV": 53}, "ground_state": {"method": "r²SCAN+rVV10", "program": "dft", "energy_above_hull_meV_per_atom": 0, "magnetic_order": "none"}, "notes_on_the_results": {"notes": ["ε∞ is 8.45 and ε₀ is 9.27, and 1/ε∞ − 1/ε₀, as a mean over directions, is 0.00997. The longitudinal polar modes that screen most lie between 30 and 62 meV.", "Electrons, at a point near k = (0.36, 0.93, 0): the conductivity mass is 0.54, and α uses ⟨√m⟩² = 0.61. Summed over the polar modes, α is 0.13, and with a mean phonon of 52 meV the length √(ħ/2mω) is 10.9 Å. The polaron is bound by 6.6 meV, and its mass is 0.55. Another valley at the zone-boundary point k = (0, 1, 0), 0.05 eV further from the gap, is left out.", "Holes, at a point near k = (0.07, 0.11, 0): the conductivity mass is 1.1, and α uses ⟨√m⟩² = 0.99. Summed over the polar modes, α is 0.17, and with a mean phonon of 53 meV the length √(ħ/2mω) is 8.5 Å. The polaron is bound by 8.8 meV, and its mass is 1.1.", "Each band within 0.12 eV of an edge is calculated out to 0.4 Å⁻¹ from it, and interpolated smoothly between the calculated directions. The conductivity mass is from the carriers' mean squared speed in those bands, by Boltzmann's weights. Their kT is set to two fifths of the phonons' energy, so that a parabolic band's current would be carried at that energy.", "For the coupling and the range of masses, a band is taken as a parabola in each direction, which understates α and the polaron's mass where it flattens further out. Where it doesn't reach the phonons' energy, the parabola is fitted where it comes nearest to that, and is rough. In the coupling, a split-off band counts by its Boltzmann factor at 300 K, or is left out if it's over 0.04 eV away and flat in some direction. A polaron's mass is the conductivity mass times the factor that Feynman's whole solution gives for the ellipsoid that best fits its band.", "With so narrow a calculated gap, ε∞ and a light band's mass can be far off, and the polarons' values with them."]}, "run_times": {"this_property": ["r²SCAN+rVV10 finite-difference Γ-point phonons with their ground state (24 atoms, 40 k-points): 4.5 min on 16 vCPUs (AMD EPYC).", "r²SCAN DFPT permittivity and Born charges with their ground state (24 atoms, 40 k-points, further k-points of its own for the field's response): 90 s on 16 vCPUs (AMD EPYC).", "r²SCAN+rVV10 single point with band energies, 5 runs (24 atoms, 20 k-points): from 8 s (bands at 15 k-points) to 45 s (bands at 197 k-points) on 16 vCPUs (AMD EPYC), summing to 2.0 min.", "r²SCAN+rVV10 single point with band energies, 2 runs (24 atoms, 20 k-points, bands at 1 k-point): 11 to 13 s each on 4 vCPUs (AMD EPYC).", "Together these used 2.2 vCPU-hours."]}}